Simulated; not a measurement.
{"formula": "C14H10CuO4", "space_group": "P2_1/c", "property": "band gap", "method": {"name": "HSE06, without phonons or spin–orbit coupling", "program": "dft", "known_error": "In our tests on nine magnetic oxides of copper, HSE06's gap was always wider than the measured one, by 1.4 eV on average."}, "notes": ["The least direct gap is taken within one spin.", "Excitations within a partly filled d shell can absorb light far below this gap.", "Coordinates of k are in the reciprocal axes of the conventional cell.", "The remaining notes are on the crystal's structure and ground state.", "r²SCAN binds monovalent Cu in oxides too weakly against divalent Cu and the metal, by about 0.1 eV for each Cu atom in our test against measurement. So it makes Cu₂O unstable against CuO and Cu, though the real one is stable.", "r²SCAN+rVV10 can choose the wrong magnetic order, or give one to a crystal that really has none."], "caution": "The crystal's structure or ground state is in some doubt; see the notes after the results.", "values": {"band_gap_eV": 3.01, "gap_type": "between opposite spins", "valence_top_at": "Γ", "conduction_bottom_at": "zone-boundary point k = (0.5, 0, 0)", "least_direct_gap_eV": 3.06, "least_direct_gap_at": "Γ", "sizes_of_the_largest_moments_within_atomic_spheres_μB": {"Cu": 0.75}}, "structure": {"cell": {"a": 3.635, "b": 13.387, "c": 11.563, "beta": 91.68}, "sites": [["Cu", "2a", 0, 0, 0], ["H", "4e", 0.0052, 0.209, 0.6664], ["H", "4e", 0.2313, 0.1618, 0.8488], ["H", "4e", 0.2972, 0.5738, 0.0211], ["H", "4e", 0.4054, 0.0396, 0.6714], ["H", "4e", 0.4594, 0.7434, 0.0109], ["C", "4e", 0.1405, 0.1399, 0.1623], ["C", "4e", 0.1422, 0.2331, 0.2176], ["C", "4e", 0.2752, 0.2393, 0.8263], ["C", "4e", 0.3084, 0.0478, 0.2072], ["C", "4e", 0.4481, 0.6037, 0.0959], ["C", "4e", 0.4559, 0.2037, 0.411], ["C", "4e", 0.5101, 0.5358, 0.1851], ["O", "4e", 0.0215, 0.6316, 0.4381], ["O", "4e", 0.2814, 0.5282, 0.6384]], "relaxed_in": "r²SCAN+rVV10", "starting_structure": "a measured one from the Crystallography Open Database"}, "ground_state": {"method": "r²SCAN+rVV10", "program": "dft", "energy_above_hull_meV_per_atom": 277, "band_gap_eV": 1.71, "magnetic_order": "ferromagnetic", "kind_of_order_is_decided_in_this_method": false}, "notes_on_the_results": {"notes": ["The valence top is in the minority spin, and the conduction bottom in the other.", "The remaining notes are on the crystal's structure and ground state.", "Its volume ends 5% smaller than in the measured structure from which it began. The calculation leaves out thermal and zero-point expansion.", "The magnetic order is undecided, since the lowest states are too close to rank with confidence."]}, "run_times": {"this_property": ["HSE06 single point with band energies (58 atoms, 12 k-points, bands at 5 k-points, spin-polarised): 96 s on 32 vCPUs (Intel Xeon)."]}}